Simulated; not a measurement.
{"material": "EuSi₂ on 3C-SiC(110)", "family": "contacts to silicon carbide", "design": {"semiconductor": "3C-SiC", "face": "(110)", "contact": "EuSi2"}, "name": "EuSi₂ on 3C-SiC(110)", "semiconductor": "3C-SiC", "semiconductor_face": "(110)", "contact": "EuSi2", "contact_structure": "ThSi₂ type", "contact_space_group": "I4_1/amd", "spin": "collinear, started from parallel moments", "terminating_element": null, "segregated_element": null, "method": "Periodic cells of alternating semiconductor and contact, each with two interfaces and its own orientation of the contact, which takes the strain. The learned potential PET-MAD chose each cell's endings and arrangement. Our DFT code then relaxed all but the semiconductor's middle in r²SCAN (PAW, 480 eV). A barrier joins r²SCAN's Fermi level to the bulk's HSE06 band edges through the electrostatic potential in that middle, with spin–orbit coupling in the valence edge. It and the interface energy are means of the cell's two interfaces. The interface energy is against the bulk semiconductor and the strained contact, whose strain energy is r²SCAN's, at the chemical potentials given, which are in the middle of any range that is left free, and against the pure element for any added atoms. What any stress in that crystal adds to their difference is taken out. The comparison with measurements doesn't test that strain energy. The interface energy with no reservoir has each cell at the potentials that favour it least, of those that the two crystals allow. A relaxation has settled once its forces are under 0.12 eV/Å and the next step promises under 0.03 eV, or once they are under 0.35 eV/Å and two steps have gained under 0.03 eV.", "check_against_measurements": {"summary": "This method failed its comparison with measurements on such contacts. Against 8 published barriers of cleanly laid or reacted contacts on bare 6H-SiC, it was 0.39 eV off (root mean square), and 0.18 eV too high on average. Seven more, on oxygen-covered 3C-SiC, were 0.71 eV too low. Over all 15, the difference between two contacts was 0.51 eV off, which is worse than the 0.41 eV of predicting none, and had the right sign in only 12 of 23 pairs that differ by 0.2 eV or more. Most compounds, and interface energies, are unchecked. The calculated gaps are 0.11 to 0.14 eV under the measured ones in Hara's thesis (Kyoto University). So these values are this method's, and aren't known to be a real contact's.", "properties": {}}, "notes": ["with one cell, the barrier is that of the arrangement found, and another search could give a different one", "every interface is clean and at 0 K; the search lets the outer 3 to 4 Å of each crystal mix, which for a reactive metal can take up most or all of the contact, as that may be only 11 Å thick", "the search is short and can miss the lowest arrangement, and the barriers have no image lowering or band bending", "the k-mesh is shifted to leave out the zone's centre, so states at a band's very edge aren't sampled; a negative barrier means that the Fermi level lies in the band, and its size is rough", "VASP supplied the band edges' small steps from the k-mesh to the true extrema, and the spin–orbit shift", "the learned potential was given Sr in place of Eu"], "electron_barrier_eV": 0.35, "hole_barrier_eV": 1.87, "hse06_band_gap_eV": 2.22, "interface_energy_J_per_m2": 1.87, "interface_energy_with_no_reservoir_J_per_m2": 1.97, "values_are": "means over the cells", "cells_without_a_result": 0, "barrier_standard_error_eV": 0.27, "barrier_standard_error_is": "from the 0.27 eV by which such a contact's cells usually scatter", "chemical_potentials_against_the_elements_eV": {"Si": -0.36, "C": -0.36, "Eu": -1.05}, "cells": [{"contact_face": "(001)", "contact_strains_percent": [2.0, -3.9], "area_angstrom2": 53.6, "formula": "C52Eu12Si74", "electron_barrier_eV": 0.35, "hole_barrier_eV": 1.87, "interface_energy_J_per_m2": 1.87, "k_mesh": [6, 4, 1], "largest_force_eV_per_angstrom": 0.057, "relaxation_settled": true, "thickest_mixed_layer_angstrom": 0.0, "contact_atoms": 35, "contact_atoms_over_3.6_angstrom_from_the_semiconductors": 24, "structure_from_the_learned_potential": {"lattice_angstrom": [[-6.157, 0.0, 0.0], [-3.079, -8.707, 0.0], [1.539, -4.365, 34.393]], "species": ["Si", "Si", "Si", "Eu", "Eu", "Eu", "Si", "Si", "C", "C", "C", "Si", "Si", "Si", "Si", "C", "Si", "C", "C", "C", "Si", "C", "Si", "Si", "Si", "C", "Si", "C", "Si", "C", "Si", "C", "Si", "C", "Si", "C", "Si", "C", "Si", "C", "Si", "C", "Si", "C", "Si", "C", "Si", "C", "Si", "C", "Si", "C", "Si", "C", "Si", "C", "Si", "C", "Si", "C", "Si", "C", "Si", "C", "Si", "C", "Si", "C", "Si", "C", "Si", "C", "Si", "C", "Si", "C", "Si", "C", "Si", "C", "Si", "C", "Si", "C", "Si", "C", "Si", "C", "Si", "Si", "Si", "Si", "C", "C", "C", "C", "C", "Si", "C", "Si", "C", "Si", "C", "Si", "Si", "Si", "C", "Si", "Si", "C", "C", "C", "Si", "Si", "Eu", "Eu", "Eu", "Si", "Si", "Si", "Si", "Si", "Si", "Eu", "Eu", "Eu", "Si", "Si", "Si", "Si", "Si", "Si", "Eu", "Eu", "Eu", "Si", "Si", "Si"], "cartesian_positions_angstrom": [[-3.102, -6.182, -12.38], [-2.988, -0.431, -12.158], [-6.26, -3.228, -12.144], [-6.184, -6.158, -11.388], [-6.106, -0.161, -10.927], [-3.108, -3.521, -10.83], [-6.131, -8.463, -9.786], [-6.184, -3.688, -9.692], [-3.077, -5.51, -8.583], [-6.157, -5.349, -8.558], [-3.077, -1.187, -8.548], [-4.634, -6.498, -8.482], [-7.677, -6.501, -8.481], [-1.41, -2.143, -8.392], [-4.752, -2.137, -8.393], [-6.16, -0.999, -8.403], [-3.077, -4.41, -7.009], [-4.649, -7.608, -6.944], [-7.666, -7.61, -6.944], [-4.607, -3.288, -6.921], [-3.08, -8.663, -6.934], [-1.549, -3.288, -6.915], [-6.157, -8.726, -6.917], [-6.157, -4.349, -6.909], [-7.693, -6.526, -5.385], [-6.157, -1.074, -5.392], [-4.621, -6.526, -5.385], [-3.078, -1.098, -5.392], [-4.62, -2.178, -5.381], [-6.157, -5.444, -5.391], [-1.537, -2.179, -5.38], [-3.079, -5.448, -5.409], [-6.157, -4.354, -3.848], [-7.696, -7.619, -3.848], [-3.079, -4.354, -3.848], [-4.618, -7.619, -3.848], [-3.079, 0.0, -3.848], [-4.618, -3.265, -3.848], [0.0, 0.0, -3.848], [-1.539, -3.265, -3.848], [-4.618, -2.177, -2.309], [-6.157, -5.442, -2.309], [-1.539, -2.177, -2.309], [-3.079, -5.442, -2.309], [-4.618, -6.531, -2.309], [-3.079, -1.088, -2.309], [-7.696, -6.531, -2.309], [-6.157, -1.088, -2.309], [-3.079, 0.0, -0.77], [-4.618, -3.265, -0.77], [0.0, 0.0, -0.77], [-1.539, -3.265, -0.77], [-3.079, -4.354, -0.77], [-4.618, -7.619, -0.77], [-6.157, -4.354, -0.77], [-7.696, -7.619, -0.77], [-4.618, -6.531, 0.77], [-3.079, -1.088, 0.77], [-7.696, -6.531, 0.77], [-6.157, -1.088, 0.77], [-1.539, -2.177, 0.77], [-3.079, -5.442, 0.77], [-4.618, -2.177, 0.77], [-6.157, -5.442, 0.77], [-3.079, -4.354, 2.309], [-4.618, -7.619, 2.309], [-6.157, -4.354, 2.309], [-7.696, -7.619, 2.309], [0.0, 0.0, 2.309], [-1.539, -3.265, 2.309], [-3.079, 0.0, 2.309], [-4.618, -3.265, 2.309], [-1.539, -2.177, 3.848], [-3.079, -5.442, 3.848], [-4.618, -2.177, 3.848], [-6.157, -5.442, 3.848], [-7.696, -6.531, 3.848], [-6.157, -1.088, 3.848], [-4.618, -6.531, 3.848], [-3.079, -1.088, 3.848], [0.0, -0.0, 5.387], [-1.538, -3.268, 5.389], [-3.078, -0.001, 5.386], [-4.618, -3.269, 5.386], [-6.157, -4.361, 5.401], [-7.698, -7.62, 5.392], [-3.078, -4.352, 5.384], [-4.616, -7.62, 5.392], [-4.615, -2.183, 6.92], [-1.542, -2.181, 6.923], [-4.613, -6.528, 6.928], [-7.701, -6.528, 6.928], [-3.079, -1.076, 6.93], [-3.078, -5.445, 6.929], [-6.157, -1.102, 6.93], [-6.158, -5.453, 6.955], [-4.628, -3.292, 8.456], [-3.079, -4.351, 8.449], [-1.529, -3.292, 8.464], [-6.157, -0.024, 8.456], [-4.586, -7.613, 8.484], [-6.158, -8.665, 8.475], [-7.729, -7.611, 8.485], [-6.156, -4.411, 8.554], [-4.489, -2.148, 9.935], [-1.673, -2.142, 9.938], [-3.081, -1.003, 9.941], [-7.714, -6.504, 10.024], [-4.597, -6.506, 10.02], [-6.156, -1.192, 10.087], [-3.078, -5.354, 10.099], [-6.155, -5.517, 10.125], [-3.104, -3.692, 11.234], [-3.048, -8.463, 11.318], [-6.187, -3.537, 12.371], [-3.019, -0.174, 12.47], [-3.107, -6.167, 12.929], [-3.175, -3.242, 13.685], [-6.063, -0.44, 13.696], [-6.183, -6.196, 13.926], [-4.723, -4.738, 15.078], [-7.645, -7.648, 15.083], [-1.512, -1.851, 14.854], [-4.615, -1.847, 16.137], [-7.757, -4.732, 16.192], [-4.588, -7.661, 16.197], [-4.614, -4.738, 17.417], [-7.722, -7.666, 17.418], [-1.542, -1.845, 17.275], [-6.183, -3.314, 18.519], [-3.082, -6.202, 18.666], [-3.075, -0.384, 18.52], [-6.158, -6.201, 19.796], [-6.217, -0.383, 19.74], [-3.051, -3.308, 19.737], [-6.105, -3.295, 20.853], [-3.061, -6.207, 21.083], [-3.182, -0.381, 20.862]]}, "structure_relaxed_in_r2scan": {"lattice_angstrom": [[-6.157, 0.0, 0.0], [-3.079, -8.707, 0.0], [1.508, -4.351, 33.927]], "species": ["Si", "Si", "Si", "Eu", "Eu", "Eu", "Si", "Si", "C", "C", "C", "Si", "Si", "Si", "Si", "C", "Si", "C", "C", "C", "Si", "C", "Si", "Si", "Si", "C", "Si", "C", "Si", "C", "Si", "C", "Si", "C", "Si", "C", "Si", "C", "Si", "C", "Si", "C", "Si", "C", "Si", "C", "Si", "C", "Si", "C", "Si", "C", "Si", "C", "Si", "C", "Si", "C", "Si", "C", "Si", "C", "Si", "C", "Si", "C", "Si", "C", "Si", "C", "Si", "C", "Si", "C", "Si", "C", "Si", "C", "Si", "C", "Si", "C", "Si", "C", "Si", "C", "Si", "C", "Si", "Si", "Si", "Si", "C", "C", "C", "C", "C", "Si", "C", "Si", "C", "Si", "C", "Si", "Si", "Si", "C", "Si", "Si", "C", "C", "C", "Si", "Si", "Eu", "Eu", "Eu", "Si", "Si", "Si", "Si", "Si", "Si", "Eu", "Eu", "Eu", "Si", "Si", "Si", "Si", "Si", "Si", "Eu", "Eu", "Eu", "Si", "Si", "Si"], "cartesian_positions_angstrom": [[-3.046, -6.2, -12.14], [-2.942, -0.435, -12.082], [-6.192, -3.32, -12.08], [-6.154, -6.206, -11.219], [-6.073, -0.263, -10.943], [-3.071, -3.456, -10.8], [-6.11, -8.52, -9.784], [-6.194, -3.712, -9.706], [-3.084, -5.47, -8.561], [-6.161, -5.341, -8.554], [-3.081, -1.206, -8.527], [-4.632, -6.469, -8.466], [-7.692, -6.483, -8.49], [-1.412, -2.15, -8.4], [-4.76, -2.149, -8.412], [-6.165, -0.984, -8.432], [-3.084, -4.393, -6.996], [-4.657, -7.607, -6.946], [-7.669, -7.606, -6.948], [-4.617, -3.28, -6.914], [-3.083, -8.657, -6.95], [-1.55, -3.284, -6.905], [-6.164, -8.737, -6.921], [-6.161, -4.35, -6.908], [-7.696, -6.528, -5.392], [-6.159, -1.069, -5.395], [-4.623, -6.528, -5.389], [-3.081, -1.097, -5.387], [-4.624, -2.178, -5.385], [-6.16, -5.444, -5.387], [-1.538, -2.178, -5.383], [-3.082, -5.446, -5.402], [-6.157, -4.354, -3.848], [-7.696, -7.619, -3.848], [-3.079, -4.354, -3.848], [-4.618, -7.619, -3.848], [-3.079, 0.0, -3.848], [-4.618, -3.265, -3.848], [0.0, 0.0, -3.848], [-1.539, -3.265, -3.848], [-4.618, -2.177, -2.309], [-6.157, -5.442, -2.309], [-1.539, -2.177, -2.309], [-3.079, -5.442, -2.309], [-4.618, -6.531, -2.309], [-3.079, -1.088, -2.309], [-7.696, -6.531, -2.309], [-6.157, -1.088, -2.309], [-3.079, 0.0, -0.77], [-4.618, -3.265, -0.77], [0.0, 0.0, -0.77], [-1.539, -3.265, -0.77], [-3.079, -4.354, -0.77], [-4.618, -7.619, -0.77], [-6.157, -4.354, -0.77], [-7.696, -7.619, -0.77], [-4.618, -6.531, 0.77], [-3.079, -1.088, 0.77], [-7.696, -6.531, 0.77], [-6.157, -1.088, 0.77], [-1.539, -2.177, 0.77], [-3.079, -5.442, 0.77], [-4.618, -2.177, 0.77], [-6.157, -5.442, 0.77], [-3.079, -4.354, 2.309], [-4.618, -7.619, 2.309], [-6.157, -4.354, 2.309], [-7.696, -7.619, 2.309], [0.0, 0.0, 2.309], [-1.539, -3.265, 2.309], [-3.079, 0.0, 2.309], [-4.618, -3.265, 2.309], [-1.539, -2.177, 3.848], [-3.079, -5.442, 3.848], [-4.618, -2.177, 3.848], [-6.157, -5.442, 3.848], [-7.696, -6.531, 3.848], [-6.157, -1.088, 3.848], [-4.618, -6.531, 3.848], [-3.079, -1.088, 3.848], [-0.002, 0.001, 5.392], [-1.54, -3.266, 5.392], [-3.08, -0.002, 5.396], [-4.62, -3.266, 5.39], [-6.158, -4.36, 5.404], [-7.7, -7.618, 5.397], [-3.08, -4.352, 5.391], [-4.618, -7.617, 5.397], [-4.619, -2.179, 6.929], [-1.546, -2.177, 6.932], [-4.617, -6.528, 6.942], [-7.704, -6.528, 6.94], [-3.082, -1.07, 6.946], [-3.082, -5.441, 6.938], [-6.16, -1.094, 6.937], [-6.161, -5.447, 6.958], [-4.629, -3.281, 8.459], [-3.082, -4.347, 8.463], [-1.537, -3.277, 8.468], [-6.164, -0.027, 8.476], [-4.59, -7.603, 8.502], [-6.161, -8.659, 8.504], [-7.734, -7.605, 8.502], [-6.162, -4.392, 8.555], [-4.491, -2.149, 9.96], [-1.681, -2.148, 9.972], [-3.087, -0.983, 9.991], [-7.71, -6.465, 10.026], [-4.61, -6.483, 10.047], [-6.161, -1.203, 10.087], [-3.082, -5.34, 10.111], [-6.16, -5.47, 10.122], [-3.119, -3.714, 11.273], [-3.048, -8.52, 11.354], [-6.158, -3.456, 12.384], [-3.016, -0.263, 12.52], [-3.09, -6.204, 12.8], [-3.126, -3.314, 13.663], [-6.047, -0.435, 13.666], [-6.146, -6.198, 13.746], [-4.678, -4.745, 14.912], [-7.634, -7.629, 14.932], [-1.51, -1.862, 14.78], [-4.588, -1.849, 16.005], [-7.697, -4.745, 16.034], [-4.589, -7.656, 16.044], [-4.582, -4.756, 17.232], [-7.68, -7.654, 17.238], [-1.505, -1.855, 17.123], [-6.137, -3.297, 18.296], [-3.047, -6.21, 18.415], [-3.046, -0.401, 18.303], [-6.133, -6.2, 19.528], [-6.164, -0.39, 19.503], [-3.053, -3.3, 19.49], [-6.099, -3.271, 20.598], [-3.059, -6.214, 20.754], [-3.158, -0.388, 20.619]]}}], "notes_on_the_results": {"notes": ["the search could add or remove atoms at the chemical potentials given, as if from a reservoir, and the interface energy includes what that gained; had the two crystals been their only source, with pure elements left over, the same cells would give 1.97 J/m², or less if those elements reacted in turn", "the learned potential has this contact's own cell up to 5% from r²SCAN's, so its choice of cells is less sure", "the learned potential has no spin; in r²SCAN the moments were started parallel, and some may have turned over; no other start was tried, though another order may lie lower, and the real crystal may be antiferromagnetic or nonmagnetic"]}, "run_times": ["structure search with the learned potential PET-MAD (138 atoms): 973 s on 16 vCPUs (AMD EPYC).", "r²SCAN relaxation in our DFT code (138 atoms): 262 s on 16 vCPUs (Intel Xeon).", "r²SCAN single point in our DFT code (138 atoms): 4,473 s on 16 vCPUs (Intel Xeon).", "r²SCAN relaxation of the bulk contact, strained and unstrained, in our DFT code (6 atoms): 540 s on 4 vCPUs (Intel Xeon)."]}